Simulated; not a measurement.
{"formula": "BaMoO4", "space_group": "P2_1/m", "property": "point defect", "of": {"defect": "O vacancy", "site": ["O", "2e", 0.8044, 0.25, 0.7893]}, "method": {"name": "HSE06 supercell at one k-point, with the atoms held where r²SCAN left them after a search in PBEsol, and corrected for its size", "program": "VASP 6.6.1, with our DFT code for the band gap and the permittivities, and pydefect 0.10.1 for the correction", "known_error": "Seven anion vacancies' levels were 0.5 eV from measured ones on average."}, "notes": ["Only the nearest neighbours are listed, so longer bonds may be left out.", "In such a compound of Mo, HSE06's gap may be too wide as well as too narrow, and the levels' depths err with it.", "The remaining notes are on the crystal's structure and ground state.", "In a wide-gap oxide of Ti, V, Nb, Ta, Mo or W, the gap in r²SCAN is typically 0 to 15% below the measured edge of absorption, by our tests."], "caution": "Some of these results are doubtful; see the notes after them.", "structure": {"cell": {"a": 4.746, "b": 5.871, "c": 7.492, "beta": 98.77}, "sites": [["Ba", "2e", 0.1579, 0.25, 0.3157], ["Mo", "2e", 0.4341, 0.25, 0.789], ["O", "2e", 0.3615, 0.25, 0.012], ["O", "2e", 0.8044, 0.25, 0.7893], ["O", "4f", 0.3055, 0.0088, 0.6559]], "relaxed_in": "r²SCAN", "starting_structure": "a calculated one from the Alexandria database"}, "values": {"host_band_gap_eV": 5.6, "stable_charges": [2, 1, 0], "further_charges_may_be_stable": true, "transition_levels": [{"charges": "+2/+1", "above_valence_band_eV": 3.53, "below_conduction_band_eV": 2.07}, {"charges": "+1/0", "above_valence_band_eV": 4.58, "below_conduction_band_eV": 1.02}]}, "ground_state": {"method": "r²SCAN", "program": "our DFT code", "energy_above_hull_meV_per_atom": 55, "magnetic_order": "none"}, "notes_on_the_results": {"notes": ["Charges from +2 to −2 were calculated, in a supercell of 48 atoms whose images lie 9.5 Å apart. There, at one mean-value k-point, away from Γ, VASP relaxed 13 defect structures with PBEsol, and then, with r²SCAN, the best at each charge that the defect held. A relaxation stops, often at its first step in the second functional, once it is predicted to gain under 4 meV more in the first or 8 meV in the second, and that gain is counted. One that runs out of steps may have up to 50 meV left. The size correction (after Kumagai and Oba) uses a static permittivity of 7.8 to 12.2 by axis. Of two sites it is on the one that is lowest at a charge of +2, by 0.06 eV in PBEsol. Its other charges were started only there, and on another site its levels may differ.", "VASP then ran HSE06 on three of the defect's structures and on the perfect cell, with the atoms held. Those are the states that were stable in r²SCAN or might become so, and the hybrid hasn't tested any other charge. The valence-band top is the perfect cell's highest level, moved by r²SCAN's step from its k-point to the true top, and the gap of 5.6 eV is HSE06's by our DFT code.", "As the Fermi level rises through the gap, the defect's charge goes from +2 to +1, then 0. (+2/+1) lies 3.53 eV above the valence-band top and 2.07 eV below the conduction-band bottom. (+1/0) lies 4.58 eV above the valence-band top and 1.02 eV below the conduction-band bottom. No negative state was found to be stable in the gap.", "Counting from the valence-band top, the study from r²SCAN's energies, in the same gap, has (+2/+1) at 2.88 eV; (+1/0) unsettled at 5.02 eV. That study's energy at a charge of +1 isn't plain r²SCAN's, whose self-interaction tends to spread a carrier. The trapped electron's energy is taken from its orbital, as calculated in the same structure without that carrier.", "At a charge of +2, its nearest Mo (at first 1.76 Å away) moves about 0.95 Å outwards. At a charge of +1, with one unpaired electron and 64% of the atoms' spin on one Mo, its nearest Mo (at first 1.76 Å away) moves about 0.9 Å outwards. At a charge of 0, one Mo atom nearby moves 1.0 Å away from the site, and then has 4 O at 1.75 to 1.90 Å.", "At a charge of 0, HSE06 leaves a force of 0.8 eV/Å, net of any in the perfect cell, on an atom, so that state might gain up to some tenths of an eV by relaxing. With self-interaction taken out, the study in r²SCAN traps an electron 2.72 eV from the conduction-band bottom, at a charge of +1. Methods can differ by half an eV or more on such a carrier, even on one structure.", "It didn't settle on every site, so a lower one may have been missed. At a charge of −1, r²SCAN's own state would be stable. It is left out, since this method can't put a further electron's energy on the same footing as the trapped first one's, so the defect may well turn negative.", "The remaining notes are on the crystal's structure and ground state.", "The crystal lies 55 meV per atom above another structure of this formula, a measured one (COD 2300459) in space group I4_1/a."]}, "run_times": {"this_property": ["Our DFT code, r²SCAN single point (12 atoms, 40 k-points): 5 s on 4 vCPUs (AMD EPYC).", "Our DFT code, HSE06 single point with band energies (12 atoms, 30 k-points, bands at 9 k-points): 47 s on 16 vCPUs (AMD EPYC).", "Our DFT code, r²SCAN single point with band energies (12 atoms, 90 k-points, bands at 4 k-points): 6 s on 4 vCPUs (AMD EPYC).", "Our DFT code, r²SCAN DFPT Γ-point phonons, permittivity and Born charges with their ground state (12 atoms, 40 k-points, further k-points of its own for the field's response): 26 s on 16 vCPUs (Intel Xeon).", "pydefect, finite-size charge corrections, 21 runs: 2 to 3 s each on 4 vCPUs, summing to 44 s.", "Its runs, timed or not, include those on the perfect crystal, and the semilocal search for the defect's structures."]}}